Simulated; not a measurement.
{"defect": "a dangling bond on Si, backed by three C", "passivant": "OH", "place": "0.9 Å into the 4H-SiC from interface 1, the Si face, (0001), of 4H-SiC under Al₂O₃", "stack": "Al₂O₃ on 4H-SiC(0001)", "series": ["one dangling bond's passivants (at H158, a dangling bond on Si, backed by three C) in a stack of Al₂O₃ on 4H-SiC(0001), by the passivant", "OH on the dangling bonds in a stack of Al₂O₃ on 4H-SiC(0001)"], "model": "The clean cell has 285 atoms and is 11.1 × 11.1 Å in the plane. It repeats 12 Å of 4H-SiC and 12 Å of amorphous Al₂O₃, with no vacuum. The cell is a periodic stack of 12 Å of 4H-SiC(0001), at its own r²SCAN lattice in the plane, and 12 Å of amorphous Al₂O₃, of about 3.1 g/cm³. The channel's two faces have 13 Si–O, 7 C–Al, 6 C–O, 2 C–H and 2 Si–H bonds. The film has just enough oxygen to close every shell. The learned potentials NEP89 and PET-MAD melted the film and cooled it over about 90 ps, with restraints that kept the faces' chosen bonds, the layers and a small dipole, and kept it from crystallising. It was chosen from several such quenches for a clean gap and a weak field in the channel, in r²SCAN. r²SCAN made and undid 12 defects in it, to let it settle, and relaxed its atoms and its period. A real interface has many local structures, and this is only one model. The disorder of so small a cell leaves a built-in field of about 0.9 V/nm in the film, in HSE06, which shifts its levels with depth.", "method": "Plane-wave PAW DFT in our DFT code, with waves that fade out about a cutoff of 510 eV and end at 561, the one k-point (¼, ¼, ¼) and 0.01 eV of Gaussian smearing. The meta-GGA r²SCAN and the screened hybrid HSE06 each relaxed all the atoms, at a fixed lattice. The learned potential PET-MAD, which knows no charge, relaxed 10 starts of the bare defect and 54 with the passivant, and proposed their forms. Rough neutral single points, and then the relaxed states' orbitals, suggested which charges could be stable with the Fermi level between about -1.6 and 3.8 eV on HSE06's scale below. No charge past ±4 was tried, nor past ±2 in a cell that differs from the clean one only by an O atom or an added H. r²SCAN relaxed the likeliest forms, and any that were built by rule, with the charge +1, 0 or −1 when bare and 0 with the passivant. In each charge that the passivated one held, it also relaxed any new form among the lowest two that another learned potential found from those forms and 32 or more distortions. For the passivated defect that search had two rounds, whose starts and forms are counted together, repeats included. The second had more and other distortions, and handed up to twice as many forms to r²SCAN. HSE06 relaxed the lowest of them, and further starts. Each charge's lowest state was then solved again with a free spin and a search for lower electronic states. A charge counts only if it stays at the defect, and its periodic images are removed by this study's own solution of Komsa and Pasquarello's model for layered dielectrics. The single points are only of the charges that HSE06 holds. So small a cell can't show a shallow level. A layer's band edges are calculated apart, in the same functional on a k-mesh, and lined up by the potential at its inner atoms. They are the bulk material's, and lack a thin layer's confinement, though a monolayer's are those of the lone sheet. A crystal's have r²SCAN's shift from spin–orbit coupling, which nothing else has, and a glass's lie in the tails of its bands. No energy has vibrations or temperature.", "known_errors": "Against 10 measured activation energies of H₂'s reaction with dangling bonds and of the H's loss, with zero-point terms, HSE06 was 0.35 eV off on average (16% of their size). That missed our marks, but beat predicting no change between like cases. The others' mean misses were: HISS 0.36 eV (17%), r²SCAN 0.39 eV (18%). At the Si and Ge of a channel, its barriers counted from H₂ in the gas were on average 0.33 eV too low (21%), and its energies to free an H atom 0.48 eV too high (18%). Some of the measured barriers count from H₂ dissolved in the oxide, which could move that first error by 0.1 eV (6%) either way. Those are all in Si, SiGe, SiC or SiO₂, and no other material's, passivant's or step's energy was checked. r²SCAN's anharmonic X–H stretches were on average 2.6% from 12 measured ones, some of them on free surfaces. That failed our check, as it did no better between like cases than predicting no change. Against 10 measured levels of dangling bonds at Si and SiC under SiO₂, HSE06 was 0.58 eV off on average (28% of the gap). That failed our check, as it did no better between like cases than predicting no change. On Si its +1/0 levels were on average 0.31 eV too low (28%), and its 0/−1 levels 0.13 eV too high (12%). On SiC those of a C adatom over a second-layer C, which may not be the measured centre, were 2.01 eV too high (62%). On the hollow site, which was tried afterwards, its +1/0 level was 0.43 eV too low (13%), and its 0/−1 level 0.92 eV too high (28%). Against 46 measured levels of main-group defects in bulk crystals, placed in the middle of such stacks' channels, HSE06 gave a value for 43, and was 0.13 eV off on average (7% of the gap). That missed our marks, but beat predicting no change between like cases. Against 24 measured levels of transition metals placed likewise, HSE06 was 0.18 eV off on average (13% of the gap). That passed our check. Against 9 measured levels in insulators, which are less surely assigned, HSE06 gave a value for 7, and was 0.54 eV off on average (8% of the insulator's calculated gap), mostly too low. That missed our marks, but beat predicting no change between like cases. Against 36 measured valence offsets at insulators, HSE06 was 0.73 eV off on average (36% of their size), mostly too low. That missed our marks, but beat predicting no change between like cases. HSE06's isotropic hyperfine couplings were a median of 22% from 9 measured ones. That missed our marks, but beat predicting no change between like cases. This stack's HSE06 barrier for holes from 4H-SiC into amorphous Al₂O₃, at its (0001) face, is 0.25 eV (14%) under one laboratory's measurement. This stack's HSE06 barrier for electrons from 4H-SiC into amorphous Al₂O₃, at its (0001) face, is 0.89 eV (57%) under one laboratory's measurement. A 4×4 k-mesh moved r²SCAN's formation energies of seven defects by up to 0.03 eV (about 1%) in a stack on Si that is 12 Å wide, and a Si vacancy's by 0.18 eV (about 5%) in one of 11 Å. The search for forms had one round unless the method says two, and it can miss a lower one, above all in a glass. After one round, a harder search put some charge over 0.1 eV lower in r²SCAN in 18 of 70 random defects, by 0.55 eV on average (19% of those formation energies) and up to 1.3. After two, a third round did so in 8 of 50 others, by 0.47 eV on average (23% of those formation energies) and up to 1.0. A state with fewer than two unpaired electrons had our DFT code's light search for lower electronic states, and its standard one lowered none of 180 such states. In 139 defects, VASP's r²SCAN levels on the same structures differed by 0.02 eV on average (0.8% of the first layer's HSE06 gap). In 73 cases drawn at random, a wider search from another seed found a passivated form over 0.1 eV lower in r²SCAN for 21, by up to 3.44 eV (74% of its binding energy). In 69 cases, VASP's r²SCAN binding energy on the same structures differed by 0.03 eV on average (0.5%).", "notes": ["The stack was built round an H atom at this site, so a larger passivant may have less room than one that was there as the insulator grew.", "In each charge the search preferred forms in which the passivant stays as a cap on that atom. One with other bonds can be lower.", "With the passivant: No other charge was run, as no form had an orbital at the defect that could take one in that range. This cell can't show a shallow level.", "With the passivant: The defect may have further levels in its own layer's wider gap, since a charge whose orbital lies in the bands of 4H-SiC can't be kept on it here.", "With the passivant: In charge 0 it lies 0.4 Å into the amorphous Al₂O₃ from interface 1, the Si face, (0001), of 4H-SiC under Al₂O₃."], "conventions": "Edges, levels and orbitals count from each functional's own valence edge of 4H-SiC, where that layer comes nearest to the bare defect. A built-in field makes that edge vary with depth, which moves any energy that changes the charge. A binding energy is what it takes to remove the passivant, and a reaction energy is negative where passivation gives energy off. An energy at an edge or at mid-gap has the Fermi level there in 4H-SiC, and each defect in its lowest held charge. Atoms keep their numbers in the clean stack, added ones follow those, and z runs across the layers. Each near atom is at its periodic image nearest the defect, so a bond may cross the cell's edge. An IAO charge is an atom's charge in our DFT code's intrinsic atomic orbitals.", "band_edges_eV": {"HSE06": {"4H-SiC": {"valence": 0.0, "conduction": 3.13}, "amorphous Al₂O₃": {"valence": -1.6, "conduction": 3.84}}, "HISS": {"4H-SiC": {"valence": 0.0, "conduction": 3.67}, "amorphous Al₂O₃": {"valence": -1.91, "conduction": 4.59}}, "TASK": {"4H-SiC": {"valence": 0.0, "conduction": 2.96}, "amorphous Al₂O₃": {"valence": -1.37, "conduction": 4.75}}, "r²SCAN": {"4H-SiC": {"valence": 0.0, "conduction": 2.6}, "amorphous Al₂O₃": {"valence": -1.2, "conduction": 3.17}}, "G₀W₀ from HSE06, in the bulk crystal, on HSE06's scale, with no like correction to the defect's levels": {"known_error": "G₀W₀'s edges aren't shown to be better than the hybrids'. It has no vertex terms or vibrations, its gap of Si is 1.41 eV, or 26% over the 1.12 measured at room temperature, and a start from r²SCAN made seven crystals' gaps 6 to 15% narrower.", "4H-SiC": {"valence": -0.68, "conduction": 3.01}}}, "binding_energy_eV": {"against a free OH radical": {"with both in charge 0": {"HSE06": 5.74, "HISS": 5.86, "r²SCAN": 5.9}, "at the valence edge": {"HSE06": 4.09, "HISS": 3.89, "r²SCAN": 4.77}, "at mid-gap": {"HSE06": 5.65, "HISS": 5.73, "r²SCAN": 5.9}, "at the conduction edge": {"HSE06": 5.15, "HISS": 5.23, "r²SCAN": 5.43}}}, "reaction_energy_at_mid-gap_eV": {"exchanging atoms with O₂ molecules and H₂ molecules": {"HSE06": -5.27, "HISS": -5.5, "r²SCAN": -5.45}, "from H₂O, giving off 1/2 H₂": {"HSE06": -2.65, "HISS": -2.74, "r²SCAN": -2.96}}, "effect on the gap of 4H-SiC": {"bare, it has a deep level in the gap; with the passivant, it is neutral across the gap": ["HSE06", "HISS", "r²SCAN"]}, "lowest_held_charges_as_the_Fermi_level_rises_through_that_gap": {"bare": {"HSE06": ["+1", "0", "−1"], "HISS": ["+1", "0", "−1"], "TASK": ["+1", "0", "−1"], "r²SCAN": ["+1", "0", "−1"]}, "passivated": {"HSE06": ["0"], "HISS": ["0"], "r²SCAN": ["0"]}}, "charge_transition_levels_eV": {"bare": {"+1/0": {"HSE06": 1.65, "HISS": 1.97, "TASK": 1.27, "r²SCAN": 1.13}, "0/−1": {"HSE06": 2.55, "HISS": 3.04, "TASK": 2.25, "r²SCAN": 2.14}}, "passivated": "No deep level was found."}, "agreement_of_the_functionals": {"spread_of_the_binding_energy_at_mid-gap": "0.25 eV, or 4% of HSE06's binding energy", "all_give_the_reaction_with_the_elements_one_sign": true, "all_give_one_effect_on_the_gap": true}, "bare_at_mid-gap_in_HSE06": [{"charge": "+1", "net_spin_moment_mu_B": 0, "atoms": [{"atom": "Si143", "bonds_angstrom": {"C131": 1.793, "C127": 1.81, "C126": 1.812}, "bond_angles_degrees": [118.0, 119.1, 120.5], "iao_charge": 1.22, "iao_charge_in_the_clean_stack": 0.94}], "largest_move_of_a_host_atom_angstrom": {"within 5 Å": 0.44, "beyond": 0.04}, "localised_orbitals": [{"eV": 2.65, "spin": "both", "filling": 0.0, "share_on_the_near_atoms": 0.69, "largest_shares": {"Si143": 0.38}}], "included_correction_for_periodic_images_eV": 0.11}], "passivated_in_HSE06": [{"charge": "0", "net_spin_moment_mu_B": 0, "atoms": [{"atom": "O286", "bonds_angstrom": {"H287": 0.967, "Si143": 1.688}, "bond_angles_degrees": [112.9], "iao_charge": -0.76}, {"atom": "H287", "bonds_angstrom": {"O286": 0.967}, "iao_charge": 0.41}, {"atom": "Si143", "bonds_angstrom": {"O286": 1.688, "C131": 1.868, "C126": 1.869, "C127": 1.875}, "bond_angles_degrees": [104.7, 105.9, 109.9, 111.0, 111.1, 114.0], "iao_charge": 1.28, "iao_charge_in_the_clean_stack": 0.94}], "new_bonds_angstrom": {"Si143–O286": 1.69, "O286–H287": 0.97}, "largest_move_of_a_host_atom_angstrom": {"within 5 Å": 0.21, "beyond": 0.08}, "included_correction_for_periodic_images_eV": 0.0, "near_atoms_angstrom": {"O286": [-0.22, -0.26, 0.41], "H287": [0.27, 0.44, 0.86], "Si143": [-0.05, -0.18, -1.27], "C131": [1.66, 0.3, -1.85], "C127": [-1.34, 1.05, -1.86], "C126": [-0.46, -1.91, -1.86], "Al274": [-2.04, -0.91, 1.64], "O162": [2.08, 1.86, 0.41], "O154": [-2.96, 0.51, 0.42], "O159": [-1.02, 2.87, 0.4], "Si147": [2.08, 2.02, -1.2], "O153": [-1.99, -2.41, 0.42], "Si144": [-0.91, 2.78, -1.25], "O199": [-1.85, 0.74, 2.51], "Si139": [-3.04, 0.53, -1.24], "O257": [-0.8, -2.03, 2.53], "Si138": [-2.16, -2.41, -1.25], "Si142": [0.84, -3.13, -1.28], "Si116": [1.67, 0.31, -3.74], "Si112": [-1.32, 1.06, -3.75], "Si111": [-0.46, -1.9, -3.76]}}], "hydrogen's_vibrations_in_r²SCAN": {"charge": "0", "stretches_with_only_that_bond's_atoms_moving_per_cm": [{"bond": "O286–H287", "length_angstrom": 0.971, "with_H": {"harmonic": 3673, "anharmonic_fundamental": 3489}, "with_D": {"harmonic": 2674, "anharmonic_fundamental": 2576}}]}, "run_times": ["r²SCAN relaxation in our DFT code, 6 runs (284 to 285 atoms): 49 to 170 s each on 16 vCPUs (AMD EPYC, Intel Xeon).", "search of the defect's forms with the learned potential PET-MAD, 3 runs (284 to 286 atoms): 223 to 573 s each on 16 vCPUs (AMD EPYC, Intel Xeon).", "r²SCAN single point with a search for lower states in our DFT code, 4 runs (284 to 285 atoms): 80 to 151 s each on 16 vCPUs (AMD EPYC).", "r²SCAN rough single points on the proposed forms in our DFT code, 5 runs (284 to 286 atoms): 24 to 147 s each on 16 vCPUs (AMD EPYC, Intel Xeon, Intel Xeon Platinum 8259CL, Intel Xeon Platinum 8488C).", "HSE06 relaxation in our DFT code, 4 runs (284 to 285 atoms): 221 to 561 s each on 16 vCPUs (AMD EPYC).", "HSE06 single point with a search for lower states in our DFT code, 3 runs (284 to 285 atoms): 28 to 33 s each on one H200.", "HSE06 single point with a search for lower states in our DFT code, 2 runs (284 to 286 atoms): 29 s each on one H100.", "HISS single point with a search for lower states in our DFT code, 2 runs (284 to 285 atoms): 46 to 75 s each on one H200.", "HISS single point with a search for lower states in our DFT code, 3 runs (284 to 286 atoms): 43 to 55 s each on one H100.", "TASK single point with a search for lower states in our DFT code, 4 runs (284 to 285 atoms): 85 to 197 s each on 16 vCPUs (AMD EPYC).", "r²SCAN relaxation in our DFT code, 3 runs (286 atoms): 10 to 12 s each on one H100.", "relaxations with a learned potential, and not DFT, 2 runs (286 atoms): 5 to 8 s each on one shared H100.", "r²SCAN single point with a search for lower states in our DFT code (286 atoms): 12 s on one H100.", "HSE06 relaxation in our DFT code (286 atoms): 15 s on one H100.", "r²SCAN displacements of hydrogen in our DFT code (286 atoms): 278 s on 16 vCPUs (AMD EPYC 9755)."]}